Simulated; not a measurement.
{"formula": "Ba2AuZn3In4", "space_group": "P-4m2", "property": "relaxed structure and formation energy", "method": {"name": "r²SCAN", "program": "dft", "known_error": "On alloys and other crystals with few anions or none in our tests, it missed measured formation enthalpies by 0.05 eV per atom and volumes by 1.5% on average. Its competing phases and elements may have used any of our builds. Put on one zero, their energies agreed within 0.13 meV per atom in nine of ten, but about one magnetic run in fifty ended in another state."}, "notes": ["A learned potential took the relaxation's first steps, and DFT finished it. No distortion of lower symmetry was looked for, except any that an order of spins or orbitals brings, so the crystal may be unstable against one.", "The values with spin–orbit coupling rest on a further run, with no atom moved. All the others leave it out.", "The hull is built from a list of measured and predicted phases of these elements, in the same method. Most of those were relaxed by a learned potential and then loosely by DFT, which in a few left the potential's cell as it was.", "In our tests the cohesive energies of 22 transition metals missed by 0.4 eV per atom on average, and a compound carries its elements' errors in proportion.", "The states at the Fermi level are averaged over about 0.1 eV.", "A label such as Zn1 counts that element's sites, in the structure's order.", "The formation energy is relative to bcc Ba, fcc Au, hcp Zn and tetragonal In.", "Our list of phases has no other structure of this formula, so none was compared."], "structure": {"cell": {"a": 4.767, "c": 11.345}, "sites": [["Ba", "2g", 0, 0.5, 0.2431], ["Au", "1a", 0, 0, 0], ["Zn", "1b", 0.5, 0.5, 0], ["Zn", "2g", 0, 0.5, 0.6341], ["In", "1c", 0.5, 0.5, 0.5], ["In", "1d", 0, 0, 0.5], ["In", "2g", 0, 0.5, 0.8756]], "relaxed_in": "r²SCAN", "before_relaxation": {"source": "a calculated one from the Alexandria database", "space_group": "P-4m2", "cell": {"a": 4.887, "c": 11.164}, "sites": [["Ba", "2g", 0, 0.5, 0.2418], ["Au", "1a", 0, 0, 0], ["Zn", "1b", 0.5, 0.5, 0], ["Zn", "2g", 0, 0.5, 0.6325], ["In", "1c", 0.5, 0.5, 0.5], ["In", "1d", 0, 0, 0.5], ["In", "2g", 0, 0.5, 0.8772]]}}, "values": {"formation_energy_eV_per_atom": -0.445, "energy_above_hull_meV_per_atom": 62, "cohesive_energy_eV_per_atom": 2.6, "band_gap_eV": 0.0, "states_at_fermi_level_per_eV_per_atom": 0.46, "unenhanced_sommerfeld_coefficient_mJ_per_K2_per_mol_of_atoms": 1.09, "density_g_per_cm3": 7.26, "volume_Å3_per_atom": 25.78, "magnetic_order": "none", "formation_energy_with_spin_orbit_eV_per_atom": -0.449, "band_gap_with_spin_orbit_eV": 0.0, "states_at_fermi_level_with_spin_orbit_per_eV_per_atom": 0.46, "dimensions_of_bonding": 3, "is_polar": false, "nearest_neighbours_Å": {"Zn–In": 2.74, "Au–In": 2.77, "Ba–In": 3.63}, "neighbours": {"Ba": "8 In (4 at 3.63 and 4 at 3.77 Å), 2 Au at 3.64 Å and 6 Zn (2 at 3.64 and 4 at 3.65 Å)", "Au": "4 In at 2.77 Å, 4 Zn at 3.37 Å and 4 Ba at 3.64 Å", "Zn1": "4 In at 2.77 Å, 4 Au at 3.37 Å and 4 Ba at 3.64 Å", "Zn2": "5 In (1 at 2.74 and 4 at 2.83 Å) and 4 Ba at 3.65 Å", "In1 and In2": "4 Zn at 2.83 Å, 4 In at 3.37 Å and 4 Ba at 3.77 Å [distorted cuboctahedron]", "In3": "3 Zn (1 at 2.74 and 2 at 2.77 Å), 2 Au at 2.77 Å and 4 Ba at 3.63 Å"}, "lowest_mixture_of_other_formulas": [{"formula": "BaAuIn3", "space_group": "I4mm", "share_of_atoms": 0.348, "formation_energy_eV_per_atom": -0.616, "structure_is_by_analogy": true}, {"formula": "BaIn2", "space_group": "Imma", "share_of_atoms": 0.287, "formation_energy_eV_per_atom": -0.655, "structure_is_from": "the Materials Project"}, {"formula": "BaZn13", "space_group": "Fm-3c", "share_of_atoms": 0.274, "formation_energy_eV_per_atom": -0.216, "structure_is_from": "the Materials Project"}, {"formula": "BaAu2Zn3", "space_group": "Cmcm", "share_of_atoms": 0.091, "formation_energy_eV_per_atom": -0.493, "structure_is_from": "our own calculations"}], "energy_above_that_mixture_meV_per_atom": 62}, "notes_on_the_results": {"notes": ["No lower state came from starting with parallel spins."]}, "run_times": {"relaxation_and_ground_state": ["The learned potential PET-MAD, first guess at the structure, which DFT may not use (10 atoms): 17 s on 4 vCPUs (AMD EPYC).", "r²SCAN single point, 5 runs (10 atoms): from 12 s (32 k-points, spin-polarised) to 30 s (384 k-points) on 4 vCPUs (AMD EPYC), summing to 99 s.", "r²SCAN relaxation, 2 runs (10 atoms): 13 s (144 k-points, 5 steps) and 19 s (384 k-points, 4 steps) on 16 vCPUs (AMD EPYC).", "r²SCAN single point with band energies (10 atoms, 192 k-points, bands at 101 k-points): 16 s on 16 vCPUs (AMD EPYC).", "r²SCAN single point with density of states (10 atoms, 72 k-points, 576-point k-mesh for the density of states): 29 s on 4 vCPUs (AMD EPYC).", "r²SCAN+SOC single point with density of states (10 atoms, 72 k-points, 576-point k-mesh for the density of states): 33 s on 16 vCPUs (AMD EPYC).", "Together these used 31 vCPU-minutes."]}}